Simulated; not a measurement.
{"title": "First ligand exchange, on hydroxylated monoclinic HfO₂(-111), with 2.3 terminal OH, 2.3 bridging OH and 2.3 H₂O per nm²: HfCl₄ binds at O–H and loses Cl as HCl", "sort": "first ligand exchange", "process": "Steps of this sort occur in a precursor's half-cycle of atomic layer deposition. These molecules and this surface are one of many combinations that were calculated for comparison, and need not be a working process.", "equation": "O–H* + HfCl₄ → O–HfCl₃* + HCl", "notation": "A star marks what is bound to the surface.", "surface": "hydroxylated monoclinic HfO₂(-111), with 2.3 terminal OH, 2.3 bridging OH and 2.3 H₂O per nm²", "molecules": ["HfCl₄, hafnium tetrachloride", "HCl, hydrogen chloride"], "series": [{"series": "on several surfaces: HfCl₄ binds at X–H and loses Cl as HCl", "what_changes": "the surface", "here": "hydroxylated monoclinic HfO₂(-111), with 2.3 terminal OH, 2.3 bridging OH and 2.3 H₂O per nm²"}, {"series": "on hydroxylated monoclinic HfO₂(-111), with 2.3 terminal OH, 2.3 bridging OH and 2.3 H₂O per nm²: MCl₄ binds at O–H and loses Cl as HCl", "what_changes": "the central atom M", "here": "Hf"}, {"series": "on hydroxylated monoclinic HfO₂(-111), with 2.3 terminal OH, 2.3 bridging OH and 2.3 H₂O per nm²: HfL₄ binds at O–H and loses L as HL", "what_changes": "the ligand L", "here": "Cl"}], "method": {"slab": "The slab was cut from the bulk crystal, with 3 trilayers, of which the lowest is held. Water was partly split on it, at places that were sought with the learned potential PET-MAD and ranked in r²SCAN+rVV10. Its back has the same ending, which is held too. The cell has r²SCAN+rVV10's own lattice constants. For this record DFT relaxed all but the 54 held atoms of the slab's 144 (Hf₃₆H₂₄O₈₄), in a periodic cell of 11.87 by 12.09 Å at 114° (1.31 nm²) that is 27.5 Å high. Any DFT that went into making the slab beforehand, as for its lattice constants, was done in our DFT code, another plane-wave PAW code.", "dft": "Plane-wave PAW DFT in VASP 6.6.1, with a cutoff of 500 eV, the Γ point alone, Gaussian smearing of 0.01 eV and a dipole correction. Each gas is one molecule in a box, at the same cutoff. The PAW datasets are VASP's Cl_h, H_GW, Hf_sv_GW and O_GW_new, whose projectors are applied in real space on slabs. Structures were converged on r²SCAN+rVV10's own forces, to 0.03 eV/Å unless a doubt says otherwise, by our optimiser, in which a learned potential only chooses the next point. Each energy is then a single point from a fresh start, with its total moment held at a whole number. Where a closed shell on a slab had orbitals that polarise easily, or a narrow gap, a start with opposed moments was tried too, and a triplet if that won, if the gap was narrow or, in r²SCAN+rVV10, if one atom had filled and empty levels close together. A molecule with a small gap was tried at other total moments. Other methods began from r²SCAN+rVV10's moments, and on a slab kept an open shell's total. The lowest state is given, and that search can miss a lower one. The values in HSE06-D3(BJ), rev-vdW-DF2 and RPBE are such single points on r²SCAN+rVV10's structures, and not those methods' own minima or saddles. RPBE has no dispersion term, so can put a state that dispersion binds, as it does a large adsorbed molecule, far too high. Short launches in RPBE start each run, seed its spins, and print the charges of r²SCAN+rVV10's orbitals, which they then hold still. Their energies and forces, of which VASP can warn, aren't used.", "search": "Paths were searched with the potential PET-MAD (PET-MAD-S 1.6, learned from r²SCAN without spin), with D3(BJ) added. From 30 choices of reacting atoms it relaxed 199 poses with the bonds half made, tried to climb from 33 of them to saddles, and drove the bonds from 20 other starts, and found 10 paths, repeats included. The choices were of these sorts: at an OH₂ bonded to one Hf, with that group's own hydrogen; at an OH bonded to one Hf, with that group's own hydrogen; at an OH bonded to two Hf, with that group's own hydrogen; at an OH₂ bonded to one Hf, with the proton of a neighbour, an OH bonded to one Hf; at an OH bonded to two Hf, with the proton of a neighbour, an OH bonded to one Hf; at an OH₂ bonded to one Hf, with the proton of a neighbour, an OH bonded to two Hf; at an OH bonded to one Hf, with the proton of a neighbour, an OH₂ bonded to one Hf; at an OH bonded to one Hf, with the proton of a neighbour, an OH bonded to two Hf; and 5 more. A second learned potential made 179 further searches for saddles and relaxed 200 poses of the adsorbed gas. 8 of the lowest paths were then tried in DFT. The record gives one that runs downhill from the gas if there is one, and otherwise the lowest, preferring those without side reactions. Each saddle has a negative curvature in DFT, and was followed down on both sides. A lower path, or another reaction altogether, may exist. Any barrier between the gas and the path's start wasn't searched for in DFT.", "zero_point_terms": "They are harmonic, from the vibrations of 12 atoms at and around the reacting bonds, with all the others held. Each is for r²SCAN+rVV10's own states, and needn't suit a method whose value is between others. DFT's are from central differences of 0.03 Å, which soften the turning of an X–H, so that a free H₂'s or HF's reads up to about 200i cm⁻¹. "}, "known_errors": ["This sort of step missed our check against measurements. Against 4 measured apparent activation energies, of silanes with silica's OH and of water with Al–CH₃, with zero-point terms added, r²SCAN+rVV10 was off by 0.27 eV on average (31% of their mean size), and too low in 2. On the same structures the error was 0.26 eV (30%) in HSE06-D3(BJ), 0.28 eV (33%) in rev-vdW-DF2, 0.48 eV (56%) in RPBE. Of 5 differences over 0.3 eV between those cases, r²SCAN+rVV10 had the right sign in 3, and was off by 0.45 eV (55%) on average. One reference was measured in supercritical CO₂, and one is our slope through two measured rates. No barrier of a metal precursor, or on a nitride, was checked. As a rough test of energies, one molecule's ligand exchanges in r²SCAN+rVV10 released this share of a whole cycle's measured heat, which includes the film's condensation: 72% for Al₂O₃. These checks, and any counts of repeated searches, are from calculations in our DFT code, another code. On our DFT code's structures for 81 cases, VASP's barriers and energies differed from that code's by a mean 0.016 eV in r²SCAN+rVV10 (1.4% of their mean size), by 0.009 eV or less in HSE06-D3(BJ) and RPBE (under 1%), and by 0.031 eV in rev-vdW-DF2 (3%). In the 38 quickest of 64 cases that were repeated whole, r²SCAN+rVV10's values differed by a median 0.013 eV (1%). But three of those searches ended with another path or site, and had values up to fourfold, or 1.5 eV, apart.", "In 97 random steps of this kind, searched with one potential, a second search with twice the tries found a path more than 0.1 eV lower, or one with no barrier, in 16, where barriers averaged 0.9 eV. Three slower ones hadn't ended, and neither search can find a mechanism that wasn't among its routes.", "In our DFT code, a finer k-mesh moved barriers and reaction energies by under 0.01 eV on average (under 1%), and by 0.17 eV at most.", "Energies are electronic ones, extrapolated to no smearing, with no zero-point, thermal or entropy terms and no spin–orbit coupling. They hold for this slab and coverage, and the slab's size wasn't varied for this case."], "doubts": ["Some of these results are doubtful; see the notes after them."], "reacting_bonds": {"site_and_mechanism": "at an OH₂ bonded to one Hf, with the proton of a neighbour, an OH bonded to one Hf", "bonds_to_form": ["H144–Cl147", "Hf145–O133"], "bonds_to_break": ["O132–H144"], "bonds_free_to_break_or_stay": ["Hf145–Cl147"]}, "outcome": "Two saddles were found on the path. After that the atoms had to be dragged into the product's bonding, and fell out of it when they were let go, so the path's end is no minimum. The path's end lies 0.51 eV above saddle 1, so the whole step needs more than its barrier. The path's largest rise is from intermediate 3 to the products apart.", "values": [{"quantity": "barrier, for a part of the step", "definition": "The energy of saddle 1 less that of the adsorbed complex. It's the path's largest rise from a minimum to a later saddle. The path itself starts 0.56 eV above the latter, and no barrier between those two was calculated. In RPBE, another of the path's saddles or minima gives a larger value, which is the one given.", "eV": {"r²SCAN+rVV10": 0.74, "HSE06-D3(BJ)": 0.69, "rev-vdW-DF2": 0.68, "RPBE": 0.54}}, {"quantity": "saddle's energy from the gas, for a part of the step", "definition": "The energy of saddle 1 less that of the reactants apart. It's negative where the saddle lies below the gas's level. In RPBE, another of the path's saddles or minima gives a larger value, which is the one given.", "eV": {"r²SCAN+rVV10": -2.15, "HSE06-D3(BJ)": -2.31, "rev-vdW-DF2": -1.69, "RPBE": 0.06}}, {"quantity": "largest rise", "definition": "Each method's own largest rise from one state to a later one, between the reactants and the products, among the states that it calculated. In r²SCAN+rVV10 it's from intermediate 3 to the products apart.", "eV": {"r²SCAN+rVV10": 2.01, "HSE06-D3(BJ)": 2.03, "rev-vdW-DF2": 1.83, "RPBE": 1.17}}, {"quantity": "adsorption energy", "definition": "The energy of the adsorbed complex less that of the reactants apart. It's negative where the gas binds. The value includes a change of the surface's own, in which O134–H138 parted. Places near the reacting sites were searched, and DFT also began from the lowest pose of a separate search over the whole face.", "eV": {"r²SCAN+rVV10": -2.89, "HSE06-D3(BJ)": -3.0, "rev-vdW-DF2": -2.37, "RPBE": -0.48}}, {"quantity": "reaction energy", "definition": "The energy of the products apart less that of the reactants apart. It's negative where the step releases energy. The surface after was relaxed from this path's end, and may not be in its lowest form.", "eV": {"r²SCAN+rVV10": -1.36, "HSE06-D3(BJ)": -1.56, "rev-vdW-DF2": -0.96, "RPBE": 0.31}}, {"quantity": "reaction energy to the lowest product found", "definition": "The same equation's energy, to the lowest product of a separate search over sites and conformers, which a learned potential proposed and DFT relaxed. No path to that product was calculated. This case's series take this value. Its route or site, before it relaxed: at an OH bonded to one Hf, with the proton of a neighbour, an OH₂ bonded to one Hf. In it O130 is bonded to H142, Hf145 and Hf103; O134 is bonded to H138, Hf145 and Hf112; Hf145 is bonded to O134, O130, O109, Cl148, Cl149 and Cl146.", "eV": {"r²SCAN+rVV10": -2.0, "HSE06-D3(BJ)": -2.16, "rev-vdW-DF2": -1.62, "RPBE": -0.32}, "agreement": "The slab's 3 methods with dispersion agree on the sign, and span 0.54 eV, or 27% of r²SCAN+rVV10's value. RPBE, without dispersion, has the same sign as r²SCAN+rVV10."}], "notes": ["Where two minima follow each other on the path, the saddle between them wasn't located. They can differ in conformation or in bonding.", "No rate is given, since the barrier or the vibrations that were calculated don't support one.", "HSE06-D3(BJ)'s exact exchange is on VASP's coarser grid (PRECFOCK = Fast). "], "states": {"about": "All of these are r²SCAN+rVV10's, unless a key names another method. An atom's number is its place in the cell, and a bonded neighbour is any atom within about 1.3 times the sum of the covalent radii, which at a saddle can be a mere contact. Energies count from the surface before the step, with any arriving gas far away. An imaginary wavenumber is from DFT's curvature along a direction that the optimiser's model gave, so its size is roughly a lower limit. Stiff vibrations are the harmonic ones above 1300 cm⁻¹, of the atoms around the reacting bonds alone. A slab's gap and edges are those of the whole thin slab at its k-points, surface states and underside included, so they aren't the material's own. Where a molecule has no bound empty level, its LUMO is a state of its box. The dipole is the whole cell's, and is positive where its positive end is on top. Bader's charges are from VASP's smooth valence density, in basins that critic2 found, and in tests lay up to 0.23 e from those of our DFT code (about 6% of Si's, and 10% of H's). ", "in_order": [{"state": "the surface before the step", "is": "a minimum", "lengths_Å": {"O132–H144": 0.96}, "stiff_vibrations_per_cm": [1656, 2878, 3713, 3801], "bonded_neighbours_Å": {"O132": "H144 0.96, Hf104 2.09", "O133": "H139 0.97, H136 1.01, Hf114 2.28", "H144": "O132 0.96"}, "bader_charges_e": {"O132": -1.34, "O133": -1.34, "H144": 0.65}, "gap_eV": {"r²SCAN+rVV10": 4.82, "HSE06-D3(BJ)": 5.85}, "band_edges_from_the_vacuum_eV": {"r²SCAN+rVV10": {"highest_filled": -6.56, "lowest_empty": -1.74}, "HSE06-D3(BJ)": {"highest_filled": -7.28, "lowest_empty": -1.43}}, "dipole_e_Å": 0.0}, {"state": "the arriving gas", "is": "a molecule of HfCl₄", "lengths_Å": {"Hf145–Cl147": 2.3}, "bonded_neighbours_Å": {"Hf145": "Cl149 2.30, Cl148 2.30, Cl147 2.30, Cl146 2.30", "Cl147": "Hf145 2.30"}, "bader_charges_e": {"Hf145": 2.32, "Cl147": -0.58}, "homo_lumo_gap_eV": {"r²SCAN+rVV10": 5.87, "HSE06-D3(BJ)": 6.8}}, {"state": "the adsorbed complex", "is": "a minimum off the path, the lowest that was found with the gas whole, which may lie at another site", "energy_eV": -2.89, "lengths_Å": {"Hf145–Cl147": 2.4, "Hf145–O121": 2.11, "Hf145–O134": 2.16}, "stiff_vibrations_per_cm": [1668, 2758, 3673, 3768], "bonded_neighbours_Å": {"O121": "Hf145 2.11, Hf100 2.16, Hf112 2.30, Hf115 2.45", "O134": "H140 0.97, Hf145 2.16, Hf112 2.22", "Hf145": "O121 2.11, O134 2.16, Cl146 2.37, Cl147 2.40, Cl148 2.43, Cl149 2.51", "Cl147": "Hf145 2.40"}, "bader_charges_e": {"O121": -1.36, "O134": -1.33, "Hf145": 2.5, "Cl147": -0.66, "sum over the atoms from the gas": -0.16}, "gap_eV": {"r²SCAN+rVV10": 4.68, "HSE06-D3(BJ)": 5.79}, "dipole_e_Å": -0.7, "other_bonds_since_the_reactants": "Hf115–Cl149, O121–Hf145, O130–H138 and O134–Hf145 formed, and O134–H138 parted"}, {"state": "the path's start", "is": "a minimum", "energy_eV": -2.33, "lengths_Å": {"H144–Cl147": 4.75, "Hf145–O133": 2.15, "O132–H144": 0.96, "Hf145–Cl147": 2.36}, "other_bonds_since_the_reactants": "Hf116–Cl148, O130–Hf145 and O132–H136 formed, and O133–H136 parted"}, {"state": "saddle 1", "is": "a saddle", "energy_eV": -2.15, "lengths_Å": {"H144–Cl147": 4.56, "Hf145–O133": 2.2, "O132–H144": 0.96, "Hf145–Cl147": 2.38}, "angles_deg": {"O132–H144–Cl147": 89, "Hf145–Cl147–H144": 91, "Cl147–Hf145–O133": 84}, "stiff_vibrations_per_cm": [1609, 3170, 3534, 3799], "bonded_neighbours_Å": {"O132": "H144 0.96, H136 1.00, Hf104 2.29", "O133": "H139 0.98, Hf145 2.20, Hf114 2.25", "H144": "O132 0.96", "Hf145": "O130 2.12, O133 2.20, O118 2.65, Cl147 2.38, Cl146 2.43, Cl149 2.51, Cl148 2.57", "Cl147": "Hf145 2.38"}, "bader_charges_e": {"O132": -1.33, "O133": -1.34, "H144": 0.66, "Hf145": 2.53, "Cl147": -0.64}, "gap_eV": {"r²SCAN+rVV10": 4.28, "HSE06-D3(BJ)": 5.18}, "dipole_e_Å": -1.11, "other_bonds_since_the_reactants": "Hf116–Cl148, O118–Hf145, O130–Hf145 and O132–H136 formed, and O133–H136 parted"}, {"state": "intermediate 1", "is": "a minimum", "energy_eV": -2.36, "lengths_Å": {"H144–Cl147": 3.83, "Hf145–O133": 2.19, "O132–H144": 0.97, "Hf145–Cl147": 2.61}, "other_bonds_since_the_reactants": "Hf116–Cl148, O118–Hf145, O130–Hf145 and O132–H136 formed, and O133–H136 parted"}, {"state": "intermediate 2", "is": "a minimum", "energy_eV": -2.33, "lengths_Å": {"H144–Cl147": 3.84, "Hf145–O133": 2.17, "O132–H144": 0.97, "Hf145–Cl147": 2.6}, "other_bonds_since_the_reactants": "Hf116–Cl148, O118–Hf145, O130–Hf145 and O132–H136 formed, and O133–H136 parted"}, {"state": "saddle 2", "is": "a saddle", "energy_eV": -2.22, "lengths_Å": {"H144–Cl147": 2.81, "Hf145–O133": 2.08, "O132–H144": 0.97, "Hf145–Cl147": 3.14}, "angles_deg": {"O132–H144–Cl147": 119, "Hf145–Cl147–H144": 109, "Cl147–Hf145–O133": 61}, "stiff_vibrations_per_cm": [1616, 2836, 3551, 3692], "bonded_neighbours_Å": {"O132": "H144 0.97, H136 0.98, Hf104 2.31", "O133": "H139 1.01, Hf145 2.08, Hf114 2.18", "H144": "O132 0.97", "Hf145": "O133 2.08, O130 2.14, O118 2.23, Cl149 2.36, Cl146 2.49, Cl148 2.54, Cl147 3.14", "Cl147": "Hf145 3.14"}, "bader_charges_e": {"O132": -1.31, "O133": -1.34, "H144": 0.66, "Hf145": 2.53, "Cl147": -0.72}, "gap_eV": {"r²SCAN+rVV10": 4.27, "HSE06-D3(BJ)": 5.15}, "dipole_e_Å": -1.09, "other_bonds_since_the_reactants": "Hf116–Cl148, O118–Hf145, O130–Hf145 and O132–H136 formed, and O133–H136 parted"}, {"state": "intermediate 3", "is": "a minimum", "energy_eV": -3.37, "lengths_Å": {"H144–Cl147": 2.1, "Hf145–O133": 2.07, "O132–H144": 0.99, "Hf145–Cl147": 5.77}, "stiff_vibrations_per_cm": [1592, 3255, 3516, 3544], "bonded_neighbours_Å": {"O132": "H136 0.98, H144 0.99, Hf104 2.25", "O133": "H139 0.98, Hf145 2.07, Hf114 2.28", "H144": "O132 0.99", "Hf145": "O133 2.07, O118 2.14, O130 2.15, Cl149 2.37, Cl146 2.41, Cl148 2.52", "Cl147": "Hf115 2.56"}, "bader_charges_e": {"O132": -1.37, "O133": -1.32, "H144": 0.68, "Hf145": 2.51, "Cl147": -0.71}, "gap_eV": {"r²SCAN+rVV10": 4.62, "HSE06-D3(BJ)": 5.62}, "dipole_e_Å": -0.82, "other_bonds_since_the_reactants": "Hf115–Cl147, Hf116–Cl148, O118–Hf145, O130–Hf145 and O132–H136 formed, and O133–H136 parted"}, {"state": "the path's end", "is": "no minimum, but the point to which the atoms were dragged", "energy_eV": -1.64, "lengths_Å": {"H144–Cl147": 1.28, "Hf145–O133": 2.05, "O132–H144": 2.93, "Hf145–Cl147": 6.31}, "other_bonds_since_the_reactants": "Hf116–Cl148, O118–Hf145, O130–Hf145 and O132–H136 formed, and O133–H136 parted"}, {"state": "the surface after the step", "is": "a minimum", "lengths_Å": {"Hf145–O133": 2.05}, "stiff_vibrations_per_cm": [3704, 3804], "bonded_neighbours_Å": {"O132": "H136 0.96, Hf104 2.02", "O133": "H139 0.97, Hf145 2.05, Hf114 2.21", "Hf145": "O133 2.05, O118 2.11, O130 2.17, Cl149 2.39, Cl146 2.44, Cl148 2.51"}, "bader_charges_e": {"O132": -1.29, "O133": -1.32, "Hf145": 2.52}, "gap_eV": {"r²SCAN+rVV10": 4.66, "HSE06-D3(BJ)": 5.7}, "band_edges_from_the_vacuum_eV": {"r²SCAN+rVV10": {"highest_filled": -7.49, "lowest_empty": -2.83}, "HSE06-D3(BJ)": {"highest_filled": -8.14, "lowest_empty": -2.44}}, "dipole_e_Å": -0.67, "other_bonds_since_the_reactants": "Hf116–Cl148, O118–Hf145, O130–Hf145 and O132–H136 formed, and O133–H136 parted"}, {"state": "the leaving gas", "is": "a molecule of HCl", "lengths_Å": {"H144–Cl147": 1.28}, "stiff_vibrations_per_cm": [2971], "bonded_neighbours_Å": {"H144": "Cl147 1.28", "Cl147": "H144 1.28"}, "bader_charges_e": {"H144": 0.29, "Cl147": -0.29}, "homo_lumo_gap_eV": {"r²SCAN+rVV10": 7.79, "HSE06-D3(BJ)": 8.31}}]}, "structures": {"about": "Positions in Å of the reacting groups and the atoms that hold them, with the vacuum along +z. The slab is periodic in its plane, so two bonded atoms may be printed a cell apart. The minima and saddles are r²SCAN+rVV10's.", "the path's start": "Hf104 7.59 2.01 14.72; Hf114 4.45 3.25 14.96; Hf116 4.97 7.23 15.20; O118 4.06 5.30 15.13; O130 2.07 5.00 16.72; O132 7.30 2.18 17.01; O133 4.83 3.78 17.14; H136 6.46 2.60 17.30; H139 5.45 4.52 16.97; H144 7.99 2.37 17.66; Hf145 3.33 4.65 18.41; Cl146 2.34 2.48 18.67; Cl147 4.77 4.68 20.28; Cl148 4.24 6.99 17.73; Cl149 1.43 5.79 19.49", "saddle 1": "Hf104 7.60 2.00 14.72; Hf114 4.48 3.22 14.97; Hf116 4.98 7.24 15.24; O118 3.98 5.28 15.49; O130 1.91 5.29 16.78; O132 7.29 2.06 16.98; O133 5.08 3.62 17.10; H136 6.44 2.50 17.26; H139 5.74 4.31 16.90; H144 7.97 2.22 17.64; Hf145 3.54 4.86 18.06; Cl146 2.46 2.72 18.43; Cl147 4.98 4.76 19.95; Cl148 4.43 7.26 17.76; Cl149 1.80 5.93 19.51", "saddle 2": "Hf104 7.60 2.00 14.70; Hf114 4.49 3.18 14.99; Hf116 5.03 7.29 15.25; O118 3.99 5.25 15.65; O130 1.90 5.63 17.01; O132 7.30 1.75 16.98; O133 4.82 3.26 17.15; H136 6.36 1.95 17.17; H139 5.70 3.66 17.46; H144 7.80 2.27 17.63; Hf145 3.73 4.89 17.84; Cl146 2.08 3.10 18.40; Cl147 6.78 4.73 18.53; Cl148 4.43 7.32 17.75; Cl149 3.70 5.32 20.15", "the surface after the step": "Hf104 7.62 1.98 14.82; Hf114 4.52 3.15 14.92; Hf116 5.02 7.30 15.23; O118 3.97 5.25 15.64; O130 1.87 5.63 16.98; O132 7.50 1.76 16.82; O133 4.93 3.34 17.08; H136 6.64 1.68 17.24; H139 5.87 3.44 17.29; Hf145 3.78 4.92 17.71; Cl146 2.20 3.31 18.65; Cl148 4.29 7.38 17.76; Cl149 5.13 4.93 19.67"}, "notes_on_the_results": {"doubts": ["The path's start lies 0.56 eV above the adsorbed complex. No path up to it was converged, so a higher saddle may lie there. Or a much easier way may start from that complex.", "By the adsorbed complex, O134–H138 parted too. The equation doesn't show that, and the energies include it.", "By the path's start, O133–H136 parted too. The equation doesn't show that, and the energies include it.", "At saddle 1 none of the step's own bonds is clearly forming or breaking: each is either well beyond a bond's length or little changed by the unstable mode, in which O118 moves most. So it's either a very loose saddle or that of another motion on the way, such as a group's turning. Values that rest on it are this path's, and a better path may lie lower.", "This path's product lies 0.6 eV above the lowest that was found in r²SCAN+rVV10, so the rise to it is this path's alone, and the step's may be far lower."]}, "run_times": ["search for the step's paths with the learned potential PET-MAD and D3(BJ) (149 atoms): 9,149 s on 16 vCPUs (AMD EPYC).", "first guesses at the step's saddles with the learned potential PET-MAD and D3(BJ) (149 atoms): 588 s on 16 vCPUs (AMD EPYC).", "searches for saddles and their ends with a learned potential, and not DFT, 3 runs (149 atoms): 38 to 499 s each on one shared H100.", "turning groups about their bonds, with no energies: 3 s on 4 vCPUs (AMD EPYC).", "relaxations with a learned potential, and not DFT, 2 runs (147 to 149 atoms): 47 to 62 s each on one shared H100.", "checks of the proposed structures with the learned potential PET-MAD and D3(BJ), 2 runs (149 atoms): 49 to 646 s each on 8 vCPUs (AMD EPYC).", "r²SCAN+rVV10 relaxation in VASP, with the learned potential PET-MAD choosing the steps, 11 runs (144 to 149 atoms): 476 to 1,356 s each on 32 vCPUs (AMD EPYC, Intel Xeon).", "r²SCAN+rVV10 single point in VASP, after a rough start in RPBE, 18 runs (144 to 149 atoms): 347 to 1,073 s each on 32 vCPUs (AMD EPYC, Intel Xeon).", "r²SCAN+rVV10 relaxation of a molecule in VASP, with the learned potential PET-MAD choosing the steps, 2 runs (2 to 5 atoms): 73 to 147 s each on 8 vCPUs (AMD EPYC, Intel Xeon).", "r²SCAN+rVV10 single point of a molecule in VASP, after a rough start in RPBE, 2 runs (2 to 5 atoms): 78 to 165 s each on 8 vCPUs (AMD EPYC, Intel Xeon).", "r²SCAN+rVV10 search for saddles and their ends in VASP, with the learned potential PET-MAD choosing the steps (149 atoms): 21,638 s on 32 vCPUs (AMD EPYC).", "search for the lowest product with the learned potential PET-MAD and D3(BJ) (149 atoms): 816 s on 16 vCPUs (AMD EPYC).", "rev-vdW-DF2 single point in VASP, after a rough start in RPBE, 7 runs (144 to 149 atoms): 406 to 1,135 s each on 16 vCPUs (AMD EPYC, Intel Xeon).", "RPBE single point in VASP, after a rough start in RPBE, 7 runs (144 to 149 atoms): 354 to 1,013 s each on 16 vCPUs (AMD EPYC, Intel Xeon).", "HSE06-D3(BJ) single point in VASP, after a rough start in RPBE, 7 runs (144 to 149 atoms): 1,873 to 5,977 s each on 32 vCPUs (AMD EPYC, Intel Xeon).", "rev-vdW-DF2 single point of a molecule in VASP, after a rough start in RPBE, 2 runs (2 to 5 atoms): 39 to 198 s each on 8 vCPUs (AMD EPYC).", "RPBE single point of a molecule in VASP, after a rough start in RPBE, 2 runs (2 to 5 atoms): 22 to 29 s each on 8 vCPUs (AMD EPYC, Intel Xeon).", "HSE06-D3(BJ) single point of a molecule in VASP, after a rough start in RPBE, 2 runs (2 to 5 atoms): 22 to 45 s each on 8 vCPUs (Intel Xeon).", "r²SCAN+rVV10 force constants by finite differences in VASP, 6 runs (144 to 149 atoms): 4,508 to 15,029 s each on 32 vCPUs (AMD EPYC, Intel Xeon).", "r²SCAN+rVV10 force constants by finite differences in VASP, 2 runs (2 to 5 atoms): 301 to 1,186 s each on 8 vCPUs (AMD EPYC, Intel Xeon)."]}